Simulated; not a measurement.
{"formula": "Pd3Au4Bi", "space_group": "Immm", "property": "electric field gradients and quadrupole couplings", "method": {"name": "r²SCAN", "program": "our DFT code", "known_error": "These runs use's own PAW data, which differ from the ground state's."}, "notes": ["Spin–orbit coupling is left out, which can move the gradients at and beside Au and Bi. In our tests it moved some heavy elements' by next to nothing, and Bi's in Bi₂Se₃ by over half."], "caution": "Some of these results are doubtful; see the notes after them.", "values": {"sites": {"Pd1": {"Vzz_1e21_V_per_m2": -2.92, "asymmetry": 0.05, "isotope": "105Pd", "quadrupole_coupling_size_MHz": 46.5, "highest_NQR_line_MHz": 14.0}, "Pd2": {"Vzz_1e21_V_per_m2": 4.32, "asymmetry": 0.39, "isotope": "105Pd", "quadrupole_coupling_size_MHz": 68.9, "highest_NQR_line_MHz": 20.1}, "Au1": {"Vzz_1e21_V_per_m2": -4.05, "asymmetry": 0.2, "isotope": "197Au", "quadrupole_coupling_size_MHz": 53.6, "highest_NQR_line_MHz": 27.0}, "Au2": {"Vzz_1e21_V_per_m2": 12.0, "asymmetry": 0.82, "isotope": "197Au", "quadrupole_coupling_size_MHz": 159, "highest_NQR_line_MHz": 87.9}, "Bi": {"Vzz_1e21_V_per_m2": -33.9, "asymmetry": 0.76, "Vzz_axis": "along a", "isotope": "209Bi", "quadrupole_coupling_size_MHz": 346, "highest_NQR_line_MHz": 54.8}}}, "structure": {"cell": {"a": 4.731, "b": 4.903, "c": 12.217}, "sites": [["Pd", "2a", 0, 0, 0], ["Pd", "4j", 0.5, 0, 0.3744], ["Au", "4i", 0, 0, 0.2421], ["Au", "4j", 0.5, 0, 0.1297], ["Bi", "2c", 0.5, 0.5, 0]], "relaxed_in": "r²SCAN", "starting_structure": "a calculated one from the Alexandria database"}, "ground_state": {"method": "r²SCAN", "program": "our DFT code", "energy_above_hull_meV_per_atom": 87, "magnetic_order": "none"}, "notes_on_the_results": {"notes": ["The gradients are for atoms at rest. Vzz is the tensor's principal value of largest size. A coupling is the size of eQVzz/h, for the isotope's tabulated quadrupole moment Q (Stone, IAEA, INDC(NDS)-0833, 2021, and for Bi arXiv:2503.19488). A site's number counts its element's sites in the structure's order.", "By Löwdin's projections in our DFT code, Bi's p orbital along the axis of Vzz holds 1.10 electrons, and the two across it 1.04 each on average. These counts move charge from anions to cations, so they compare only between sites with like neighbours, and to about 0.03 electron. In our tests an imbalance of under 0.2 electron followed the gradient poorly.", "The gradient at Pd1 and Pd2 is what is left of large parts that cancel. In our repeats of gradients over 0.3 × 10²¹ V/m² that passed our other checks, our DFT code's and VASP's sizes differed by over a quarter at 3 of 36 sites of Pd.", "The gradient at Au1 and Au2 is less sure than the known error says. Those of linear gold(I) were 11 to 38% too small, and those of square-planar gold(III) up to 1.9 mm/s off, most of all where the measured one is near zero.", "At Pd1, Pd2, Au1 and Au2, a coarser mesh of k-points may change the gradient by up to a quarter, or by 0.04 × 10²¹ V/m² where it is small.", "Where the asymmetry is near 1, Vzz's sign and axis say little."]}, "run_times": {"this_property": ["Our DFT code, r²SCAN single point with electric field gradients (8 atoms, 3,087 k-points): 96 s on 4 vCPUs (Intel Xeon).", "Our DFT code, r²SCAN single point with electric field gradients on a coarser k-mesh as a check (8 atoms, 1,600 k-points): 1.7 min on 4 vCPUs (Intel Xeon).", "Our DFT code, r²SCAN single point (8 atoms, 768 k-points): 83 s on 4 vCPUs (Intel Xeon).", "Together these used 19 vCPU-minutes."]}}